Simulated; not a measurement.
{"title": "Electromigration: the electrons' wind on dissolved Mo as it jumps into a vacancy of Ta", "method": "Plane-wave PAW DFT, at 570 eV with a Fermi–Dirac smearing of 0.1 eV and no spin–orbit coupling, in a cell of 64 sites at the cold lattice. r²SCAN relaxed this named jump's ends, from shaken starts, and its path, by a nudged elastic band of five images, and searched its start and top for lower electronic states. Other routes through the crystal weren't searched here. On a spline through that band, and with no further relaxation, 11 images (half of them by symmetry) gave self-consistent Hamiltonians on 5×5×5 k-points, which the program projected on s, p and d orbitals on 2×2×2. The highest energy is that of a parabola through the top three. The wind is from our own script, and not from that program. It sets each Hamiltonian into the infinite crystal, solves for the scattered waves at the Fermi level (broadened by 0.06 eV) to all orders, fills them as a current would with one relaxation time for all, and sums their work on the atom and its yielding neighbours. Between images it interpolates the Hamiltonians by a cubic, and takes more points of that wherever the force peaks. PBEsol, RPBE and LAK take the same path, scaled to each one's own volume of the crystal, and start from the same spin state. This is a jump in the bulk, whereas atoms in a thin line mostly move along its boundaries and faces. LAK's energies aren't given.", "our tests": "From cells of 64 sites to ones of 108 or 125, r²SCAN's K changed by 1 to 11% for the own atoms of Al, Cu and Mo, by 9 µΩ·cm (over half of a value near zero) for Rh's, and by 40% for Ni in NiAl. From about 100 sites to twice as many, it changed by 7% for that jump and by 4% for one of Al in CuAl2. Twice as many images changed it by 2% or less for Mn in Cu and Nb in Al3Nb, by 3 and 12 µΩ·cm (17% and nearly all, of values near zero) for Ir in IrAl and Rh in RhSi, and by 6 to 48% for Co in Cu, Rh, Ir, W and Co2Si, whose electronic state seems to switch on the way. A band of 11 images changed it by at most 5% in five crooked jumps, and twice the broadening raised Mo's by 11%. On unrelaxed jumps in PBEsol, a rough second route through the program's own linear response gave the force at the top within about 15% in Cu and Al and 35% in Mo. The single relaxation time is untested, and matters most where electrons and holes nearly cancel.", "lab check": "This method missed its lab check. Against 14 firmly measured effective charges times resistivities, nearly all in noble or simple metals, the main method had the wrong sign in 1 (sodium, whose cold cell distorted), and erred by a factor of 1.7 on average, with a wrong sign counted as tenfold. Against 14 less certain ones it had the wrong sign in 4, and the factor was 3.3. In transition metals its sign was wrong in 3 of 4. Most measurements include the direct force, and laboratories differ severalfold. We found none for Ru, Mo, Rh, Ir, W or a compound.", "host": {"formula": "Ta", "structure": "bcc", "space group": "Im-3m (229)", "a, b and c in r²SCAN, Å": [3.305, 3.305, 3.305]}, "jump": {"sites": "from the Ta site to another", "length, Å": 2.86, "in units of a, b and c": [0.5, 0.5, 0.5]}, "result": {"about": "K is the current's work over the whole jump, divided by the jump's length, the charge e and the current density. It's negative where the atom is pushed along the electrons' flow, towards the anode, and K over the metal's resistivity is the wind's part of this jump's effective charge Z*. The field's direct force isn't in it. An element's measured Z* combines all the jumps that carry it through the crystal, and a solute's also has the flow of vacancies around it.", "the wind's coefficient K, in µΩ·cm, for a current along the jump": {"r²SCAN": 128, "PBEsol": 127, "RPBE": 128, "LAK": 96}, "K with the Fermi level 0.05 eV lower and higher, in r²SCAN": [122, 133], "direction": "As calculated, with the current along the jump, the wind pushes it against the electrons' flow in each method, and their range is 27% of their mean. K's real sign may be the opposite, since this method often had the wrong sign against the few, uncertain measurements in transition metals.", "the size of its mean force at 10 MA/cm², in r²SCAN, eV/µm": 0.13, "the highest energy over the start, with no current, eV": {"r²SCAN": 0.93, "PBEsol": 0.91, "RPBE": 0.83}, "rates": {"about": "The common logarithm of (kT/h) exp(−E/kT), per second, for this jump once the vacancy is there, with the highest energy as E. The prefactor is assumed, so it may be a power of ten or two off. In our tests, larger cells changed such barriers by up to 7%, or by up to about 2.5 powers of ten at 105 °C.", "105 °C": {"r²SCAN": 0.5, "PBEsol": 0.8, "RPBE": 1.8}, "400 °C": {"r²SCAN": 6.2, "PBEsol": 6.3, "RPBE": 6.9}}}, "along the path, in r²SCAN": {"the atom's progress along the jump at each image, Å": [0.0, 0.27, 0.56, 0.87, 1.16, 1.43, 1.7, 1.99, 2.3, 2.59, 2.86], "energy at each image, eV": [0.0, 0.18, 0.57, 0.83, 0.92, 0.93, 0.92, 0.83, 0.57, 0.18, 0.0], "K in each stretch between images, µΩ·cm": [17, 40, 104, 199, 281, 287, 199, 104, 40, 17], "its nearest atoms in r²SCAN, Å": {"at the start": ["3 Ta at 2.79", "3 Ta at 2.82", "1 Ta at 2.86", "3 Ta at 3.25", "3 Ta at 3.34"], "at the top": ["1 Ta at 2.74", "5 Ta at 2.75"]}, "the whole defect's resistivity, µΩ·cm per at.%": {"by our script, with Ziman's formula, along the jump": {"at the start": 7.84, "at the middle image": 11.7}, "at the start, as a mean over directions": {"by that formula": 7.62, "by the program's own solver, in r²SCAN": 7.42}}}, "series": ["The electrons' wind on dissolved Mo in conductors for wiring", "The electrons' wind on atoms that jump 2.86 Å into a vacancy of Ta"], "structures, in r²SCAN": {"crystal": {"primitive vectors, Å": [[-1.6527, 1.6527, 1.6527], [1.6527, -1.6527, 1.6527], [1.6527, 1.6527, -1.6527]], "atoms, Å": ["Ta 0 0 0"], "supercell, in primitive vectors": [[4, 0, 0], [0, 4, 0], [0, 0, 4]]}, "the jump's two sites, Å": [[0.0, 0.0, 0.0], [1.6527, 1.6527, 1.6527]], "the atom and its nearest at the start, from its first site": ["Mo 0.002 0.002 0.003", "Ta -1.609 -1.61 1.613", "Ta -1.608 1.613 -1.608", "Ta 1.613 -1.609 -1.608", "Ta 1.603 -1.68 1.602", "Ta -1.683 1.603 1.601", "Ta 1.602 1.601 -1.682", "Ta -1.651 -1.65 -1.649", "Ta 0.1 0.102 3.249", "Ta 0.103 3.248 0.101", "Ta 3.251 0.103 0.102", "Ta -3.335 -0.019 -0.019", "Ta -0.018 -3.336 -0.018", "Ta -0.018 -0.018 -3.337", "Ta 3.21 0.096 3.212", "Ta 0.092 3.211 3.212", "Ta 3.216 3.214 0.092"], "the atom and its nearest at the top, from its first site": ["Mo 0.807 0.806 0.806", "Ta 1.608 1.607 -1.694", "Ta 1.607 -1.695 1.607", "Ta -1.696 1.606 1.606", "Ta 0.046 0.047 3.341", "Ta 3.343 0.047 0.047", "Ta 0.046 3.342 0.047", "Ta 1.569 -1.558 -1.559", "Ta -1.558 1.569 -1.56", "Ta -1.562 -1.562 1.573", "Ta 0.094 3.199 3.2", "Ta 3.2 0.094 3.202", "Ta 3.205 3.204 0.089", "Ta -1.594 -1.594 -1.592", "Ta 3.251 3.251 3.248", "Ta -0.005 -3.379 -0.004", "Ta -3.38 -0.006 -0.006", "Ta -0.004 -0.005 -3.381", "Ta 1.659 5.035 1.658", "Ta 5.036 1.66 1.659", "Ta 1.658 1.658 5.037"]}, "run_times": ["r²SCAN relaxation of the perfect crystal (1 atoms): 8 s on 8 vCPUs (AMD EPYC).", "r²SCAN relaxations and nudged elastic band in the DFT code, in which at least one calculation stopped for want of memory (63 atoms): 5,347 s on 16 vCPUs (Intel Xeon 6975P-C).", "r²SCAN relaxations and nudged elastic band in the DFT code (63 atoms): 167 s on one H100.", "r²SCAN single points along a jump, with their models in local orbitals, in the DFT code (63 atoms): 3,227 s on 16 vCPUs (Intel Xeon Platinum 8488C).", "PBEsol stresses of the perfect crystal, for its volume, in the DFT code (1 atoms): 8 s on 8 vCPUs (AMD EPYC).", "PBEsol single points along a jump, with their models in local orbitals, in the DFT code (63 atoms): 1,636 s on 16 vCPUs (Intel Xeon 6975P-C).", "RPBE stresses of the perfect crystal, for its volume, in the DFT code (1 atoms): 8 s on 8 vCPUs (AMD EPYC).", "RPBE single points along a jump, with their models in local orbitals, in the DFT code (63 atoms): 2,038 s on 16 vCPUs (AMD EPYC 9755).", "LAK stresses of the perfect crystal, for its volume, in the DFT code (1 atoms): 8 s on 8 vCPUs (AMD EPYC).", "LAK single points along a jump, with their models in local orbitals, in the DFT code (63 atoms): 3,185 s on 16 vCPUs (Intel Xeon Platinum 8488C).", "r²SCAN residual resistivity in the DFT code (63 atoms): 218 s on 16 vCPUs (Intel Xeon 6975P-C)."]}